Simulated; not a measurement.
{"formula": "MgRu5Ga6", "space_group": "Immm", "property": "orbital make-up of the electronic states", "method": {"name": "r²SCAN, with Löwdin's projections of the states", "program": "our DFT code", "known_error": "In our tests on 61 crystals, our DFT code and VASP agreed within 0.05 eV on a centre and 1 point on a share nine times in ten, but another choice of orbitals often changes a share by 10 to 60% of itself, and typically moves a centre by 0.1 eV, or by 0.3 for an early metal's d and 0.7 for a metal's p."}, "notes": ["Our DFT code projects the states on free atoms' orbitals, made orthogonal by Löwdin's method, and our own script averages over energy, so counts and shares are approximate.", "A shell's centre is the mean energy of the middle 80% of its filled states, over all its element's atoms, and its marks are the means around their 10% and 90% points. Its count includes its share of the bonds, so a formally empty shell has one too.", "Energies are from the Fermi level, and states are counted down to −12 eV, or −17 for Ga 4s and Ga 4p. A shell may have gaps between its marks, so its centre is a mean and needn't be a level. Weight in a distant band can pull a mark far out, and the centre too.", "Densities of states are of both spins, and are converged to about 5%, except beside narrow peaks and in dips. Those at the Fermi level are averaged over about 0.1 eV, so beside a steep edge they take in its tail.", "The rest of the states lies in shells that aren't named, such as most elements' outer s, or in no orbital, as between the atoms. Most metals' empty p shells aren't projected on, so their neighbours' counts and shares take in part of that weight."], "values": {"filled_shells": {"Ru 4d": {"electrons_per_atom": 7.6, "centre_eV": -2.21, "lower_mark_eV": -5.1, "upper_mark_eV": -0.7}, "Ga 4s": {"electrons_per_atom": 1.0, "centre_eV": -7.62, "lower_mark_eV": -9.8, "upper_mark_eV": -4.7}, "Ga 4p": {"electrons_per_atom": 2.1, "centre_eV": -4.15, "lower_mark_eV": -8.2, "upper_mark_eV": -1.3}}, "states_at_the_fermi_level_per_eV_per_atom": 0.21, "mean_states_per_eV_per_atom_in_ranges_from_the_fermi_level": {"−1.5 to 0 eV": 0.89, "−0.3 to 0 eV": 0.27, "0 to 0.3 eV": 0.2, "0 to 1.5 eV": 0.35}, "shares_at_the_fermi_level_percent": {"Ru 4d": 68, "Ga 4p": 21, "Ga 4s": 3, "the rest": 7}, "states_at_the_fermi_level_per_eV_per_atom_of_its_element": {"Ru 4d": 0.34, "Ga 4s": 0.013, "Ga 4p": 0.089}}, "structure": {"cell": {"a": 4.267, "b": 6.152, "c": 12.691}, "sites": [["Mg", "2a", 0, 0, 0], ["Ru", "2d", 0.5, 0, 0.5], ["Ru", "4i", 0, 0, 0.3302], ["Ru", "4j", 0.5, 0, 0.1492], ["Ga", "4h", 0, 0.2217, 0.5], ["Ga", "8l", 0, 0.2646, 0.1753]], "relaxed_in": "r²SCAN", "starting_structure": "a calculated one from the Alexandria database"}, "ground_state": {"method": "r²SCAN", "program": "our DFT code", "energy_above_hull_meV_per_atom": 0, "magnetic_order": "none"}, "notes_on_the_results": {"notes": ["Within 1.5 eV of the Fermi level the density of states, per eV and atom and averaged over about 0.1 eV, is highest (1.40) at −0.80 eV. It stays above half of that from −2.12 to −0.48 eV, which reaches beyond those 1.5 eV. Within 1.5 eV of the Fermi level it is lowest (0.19) at +0.45 eV."]}, "run_times": {"this_property": ["Our DFT code, r²SCAN single point with density of states (12 atoms, 9×9×9 k-mesh, 16×16×16 k-mesh for the density of states): 55 s on 16 vCPUs (AMD EPYC)."]}}